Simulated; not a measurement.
{"series": "β-Hydride elimination from Et in MEt5, in the gas", "what_changes": "the central atom, M", "about": "These values are gathered from the members' own records, and the series may have further members that aren't given here. A pair of members is compared in the methods that have both. The methods disagree on it if two put it in opposite orders, each by more than any stated margin, and it's otherwise too close to tell if one is within that margin. Signs are counted likewise. A percentage is null where the mean size is within the margin. Agreement between methods doesn't show that they're right.", "quantities": [{"quantity": "the reaction's enthalpy at 298 K, in kJ/mol", "methods_and_checks": ["Single points, in Gaussian bases, on PBE0-D3(BJ) structures, with shared vibrational and spin–orbit terms. CCSD(T) is in a triple-zeta basis, with MP2's correction to quadruple zeta. A member may never have been made. The check that follows covers only the members that are marked as within it. On 16 measured enthalpies of reductive elimination (of H2, CH4, SiH4 or a halogen, mostly from groups 13 and 14), ωB97M-V is off by a mean of 11 kJ/mol (3.7%), and passes the marks that were set beforehand."], "members": [{"member": "NbEt5", "ωB97M-V": 99.6, "PBE0-D3(BJ)": 111.0, "r²SCAN-D4": 107.2, "ωB97M(2)": 103.5, "CCSD(T)": 99.9}, {"member": "TaEt5", "ωB97M-V": 103.8, "PBE0-D3(BJ)": 114.1, "r²SCAN-D4": 108.4, "ωB97M(2)": 106.5, "CCSD(T)": 103.5}, {"member": "MoEt5", "ωB97M-V": 78.9, "PBE0-D3(BJ)": 99.4, "r²SCAN-D4": 92.5, "ωB97M(2)": 86.1}, {"member": "WEt5", "ωB97M-V": 83.1, "PBE0-D3(BJ)": 102.4, "r²SCAN-D4": 94.3, "ωB97M(2)": 87.9}], "agreement": {"margin": 4.0, "all methods": {"on_each_member's_sign": {"agree": 4, "disagree": 0}, "on_each_pair's_order": {"agree": 4, "disagree": 0, "too_close_to_tell": 2}}, "PBE0-D3(BJ) against ωB97M-V": {"on_each_member's_sign": {"agree": 4, "disagree": 0}, "on_each_pair's_order": {"agree": 4, "disagree": 0, "too_close_to_tell": 2}, "mean_difference": 15.4, "mean_absolute_difference_as_percent_of_the_mean_size": 16.8, "mean_absolute_difference_in_changes_between_members_as_percent_of_their_mean_size": 42.2}, "r²SCAN-D4 against ωB97M-V": {"on_each_member's_sign": {"agree": 4, "disagree": 0}, "on_each_pair's_order": {"agree": 4, "disagree": 0, "too_close_to_tell": 2}, "mean_difference": 9.25, "mean_absolute_difference_as_percent_of_the_mean_size": 10.1, "mean_absolute_difference_in_changes_between_members_as_percent_of_their_mean_size": 33.6}, "ωB97M(2) against ωB97M-V": {"on_each_member's_sign": {"agree": 4, "disagree": 0}, "on_each_pair's_order": {"agree": 4, "disagree": 0, "too_close_to_tell": 2}, "mean_difference": 4.65, "mean_absolute_difference_as_percent_of_the_mean_size": 5.1, "mean_absolute_difference_in_changes_between_members_as_percent_of_their_mean_size": 15.8}, "CCSD(T) against ωB97M-V": {"on_each_member's_sign": {"agree": 2, "disagree": 0}, "on_each_pair's_order": {"agree": 0, "disagree": 0, "too_close_to_tell": 1}, "mean_difference": 0.0, "mean_absolute_difference_as_percent_of_the_mean_size": 0.3, "mean_absolute_difference_in_changes_between_members_as_percent_of_their_mean_size": 14.3}}}, {"quantity": "the saddle point's enthalpy over the separate reactants at 298 K, in kJ/mol", "methods_and_checks": ["Single points, in Gaussian bases, on PBE0-D3(BJ) structures, with shared vibrational and spin–orbit terms. CCSD(T) is in a triple-zeta basis, with MP2's correction to quadruple zeta. A member may never have been made. The check that follows covers only the members that are marked as within it. A check on 9 measured activation energies (of β-hydride elimination from alkyls of B, Al and Ga, and of the decay of SiH4, Si2H6 and GeH4) missed its marks, as only 5 gave a saddle in PBE0. With ωB97M-V added for such saddles, 9 of the same cases give one, and ωB97M-V is off by a mean of 10 kJ/mol (6.3%), and most on Si2H6, whose saddle lies under its products. Its changes between like molecules are 83% off, and too few are clear for a verdict."], "members": [{"member": "NbEt5", "note": "PBE0-D3(BJ) gave no saddle here that could be followed down to both sides, so for this barrier the structures and vibrations of the saddle and the reactants are ωB97M-V's. In enthalpy the saddle lies below the separate products, so parting those takes more than this barrier.", "ωB97M-V": 99.2, "PBE0-D3(BJ)": 111.2, "r²SCAN-D4": 107.4, "ωB97M(2)": 100.1, "CCSD(T)": 99.2}, {"member": "TaEt5", "note": "PBE0-D3(BJ) gave no saddle here that could be followed down to both sides, so for this barrier the structures and vibrations of the saddle and the reactants are ωB97M-V's. In enthalpy the saddle lies below the separate products, so parting those takes more than this barrier.", "ωB97M-V": 95.0, "PBE0-D3(BJ)": 102.3, "r²SCAN-D4": 98.9, "ωB97M(2)": 97.2, "CCSD(T)": 95.9}, {"member": "MoEt5", "ωB97M-V": 92.0, "PBE0-D3(BJ)": 107.9, "r²SCAN-D4": 102.0, "ωB97M(2)": 94.9}, {"member": "WEt5", "ωB97M-V": 87.2, "PBE0-D3(BJ)": 97.3, "r²SCAN-D4": 87.5, "ωB97M(2)": 88.1}], "agreement": {"margin": 4.0, "all methods": {"on_each_member's_sign": {"agree": 4, "disagree": 0}, "on_each_pair's_order": {"agree": 3, "disagree": 0, "too_close_to_tell": 3}}, "PBE0-D3(BJ) against ωB97M-V": {"on_each_member's_sign": {"agree": 4, "disagree": 0}, "on_each_pair's_order": {"agree": 4, "disagree": 0, "too_close_to_tell": 2}, "mean_difference": 11.3, "mean_absolute_difference_as_percent_of_the_mean_size": 12.1, "mean_absolute_difference_in_changes_between_members_as_percent_of_their_mean_size": 71.0}, "r²SCAN-D4 against ωB97M-V": {"on_each_member's_sign": {"agree": 4, "disagree": 0}, "on_each_pair's_order": {"agree": 5, "disagree": 0, "too_close_to_tell": 1}, "mean_difference": 5.6, "mean_absolute_difference_as_percent_of_the_mean_size": 6.0, "mean_absolute_difference_in_changes_between_members_as_percent_of_their_mean_size": 85.6}, "ωB97M(2) against ωB97M-V": {"on_each_member's_sign": {"agree": 4, "disagree": 0}, "on_each_pair's_order": {"agree": 4, "disagree": 0, "too_close_to_tell": 2}, "mean_difference": 1.72, "mean_absolute_difference_as_percent_of_the_mean_size": 1.8, "mean_absolute_difference_in_changes_between_members_as_percent_of_their_mean_size": 18.7}, "CCSD(T) against ωB97M-V": {"on_each_member's_sign": {"agree": 2, "disagree": 0}, "on_each_pair's_order": {"agree": 0, "disagree": 0, "too_close_to_tell": 1}, "mean_difference": 0.45, "mean_absolute_difference_as_percent_of_the_mean_size": 0.5, "mean_absolute_difference_in_changes_between_members_as_percent_of_their_mean_size": 21.4}}}]}